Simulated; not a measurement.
{"property": "formation energy of a vacancy, by several methods", "host": "RbI", "host_structure": "rock-salt", "defect": "neutral vacancy of I", "charge": 0, "unpaired_electrons": 1, "definition": "The energy to take one atom of I out of the crystal and into half a free I₂ molecule, which each method calculates in a box of 11 Å at Γ, with no empirical correction. The vacancy was relaxed from one slightly shaken start, and no other form or spin was sought. The neutral state needn't be the stable one.", "in_every_method": "The structures are r²SCAN's, in fixed supercells on the host's r²SCAN lattice, and the other methods' values are at those. A method shares the doubts of those that it builds on. There is no zero-point, thermal or spin–orbit term, and the two functionals have no added dispersion term. The number of unpaired electrons is held.", "check_against_measurements": "The measured energies are few and unsure, and were converted to these references. Those of O vacancies are in MgO, SrO, BaO, Cu₂O and ThO₂, where ThO₂'s is of an ionised vacancy, and the methods agree far better with each other than with MgO's, BaO's and ThO₂'s. Those of F centres are in CsCl, CsBr and CsI.", "methods": [{"method": "r²SCAN", "program": "dft", "how": "Plane-wave PAW DFT at 520 eV, in 216 sites. The structures were relaxed with Γ alone, and the value is from single points with one mean-value k-point.", "known_error": "It missed 5 measured O vacancies by 0.98 eV on average (at worst 1.89 too low), and 3 F centres by 0.27.", "formation_energy_eV": 4.01}, {"method": "HSE06", "program": "dft", "how": "r²SCAN's value, plus the change from r²SCAN to HSE06 in self-consistent single points, in 64 sites at 520 eV with one mean-value k-point.", "known_error": "It missed 5 measured O vacancies by 1.25 eV on average (at worst 2.31 too low), and 3 F centres by 0.53.", "formation_energy_eV": 3.81}, {"method": "RPA+ on r²SCAN's orbitals", "program": "dft", "how": "r²SCAN's value, plus the change from r²SCAN to exact exchange with random-phase correlation and a local short-range correction, evaluated once on r²SCAN's orbitals. That is for the whole cell of 64 sites at 500 eV, without the cores' correlation, at the one k-point (½, ½, 0).", "known_error": "It missed 5 measured O vacancies by 0.90 eV on average (at worst 1.82 too low), and 3 F centres by 0.13.", "formation_energy_eV": 4.14, "each_run_with_its_scf": ["56.5 minutes on 32 vCPUs, with 21 GiB", "39.8 minutes on 32 vCPUs, with 28 GiB", "0.5 minutes on 32 vCPUs, with 3 GiB"]}, {"method": "RPA+ on HSE06's orbitals", "program": "dft", "how": "HSE06's value, plus the change from HSE06 to exact exchange with random-phase correlation and a local short-range correction, evaluated once on HSE06's orbitals. That is for the whole cell of 64 sites at 500 eV, without the cores' correlation, at the one k-point (½, ½, 0).", "known_error": "It missed 5 measured O vacancies by 0.86 eV on average (at worst 1.76 too low), and 3 F centres by 0.12.", "formation_energy_eV": 4.16, "each_run_with_its_scf": ["74.0 minutes on 32 vCPUs, with 32 GiB", "55.5 minutes on 60 vCPUs, with 46 GiB", "0.6 minutes on 32 vCPUs, with 4 GiB"]}, {"method": "CCSD(T) embedded in RPA+", "program": "dft", "how": "The value in RPA+ on HSE06's orbitals, plus the change when coupled cluster with singles, doubles and perturbative triples replaces it for 56 electrons on and around 1 I and 6 Rb in the perfect crystal, and for the same region with its defect, in the same cell and at the same k-point. It keeps about 8 to 11 virtual natural orbitals for each occupied one, with an MP2 correction for more. The rest of the crystal stays in RPA+. The molecule is wholly in CCSD(T).", "known_error": "It missed 5 measured O vacancies by 0.84 eV on average (at worst 1.71 too low), and 3 F centres by 0.05. More virtual orbitals raised MgO's by 0.03 eV, but a Schottky pair's in NaCl by 0.27. No larger region was tried, and it could move a value by tenths of an eV.", "formation_energy_eV": 4.24, "each_run_with_its_scf_and_rpa": ["75.9 minutes on 60 vCPUs, with 79 GiB", "102.1 minutes on 60 vCPUs, with 85 GiB", "0.6 minutes on 32 vCPUs, with 4 GiB", "1.4 minutes on 32 vCPUs, with 7 GiB"]}], "warnings_in_those_runs": {"datasets_by_core": "the datasets of I don't use the default core.", "correlation_precision": "With these settings, the correlated method runs partly below double precision."}, "structures": {"about": "r²SCAN's places in the smaller cell, in Å, of the atoms near the change, in the perfect crystal and then with each defect. A star marks CCSD(T)'s region.", "unit_cell_ang": [[7.4, 0.0, 0.0], [0.0, 7.4, 0.0], [0.0, 0.0, 7.4]], "supercell_ang": [[14.8, 0.0, 0.0], [0.0, 14.8, 0.0], [0.0, 0.0, 14.8]], "atoms": ["I* 0.00 0.00 0.00 → absent", "Rb* 0.00 -3.70 0.00 → 0.00 -3.67 0.00", "Rb* -3.70 0.00 0.00 → -3.67 0.00 0.00", "Rb* 0.00 0.00 3.70 → 0.00 0.00 3.68", "Rb* 0.00 0.00 -3.70 → 0.00 0.00 -3.68", "Rb* 3.70 0.00 0.00 → 3.68 0.00 0.00", "Rb* 0.00 3.70 0.00 → 0.00 3.68 0.00"]}, "run_times": ["r²SCAN relaxation of the crystal, in the DFT code (8 atoms): 12 s on 16 vCPUs (AMD EPYC).", "r²SCAN relaxation, in the DFT code, 3 runs (2 to 215 atoms): 7 to 249 s each on 16 vCPUs (AMD EPYC).", "r²SCAN single point, in the DFT code, 5 runs (2 to 216 atoms): 6 to 377 s each on 16 vCPUs (AMD EPYC).", "r²SCAN single point, in the DFT code (215 atoms): 230 s on 60 vCPUs (Intel Xeon).", "HSE06 single point, in the DFT code, 3 runs (2 to 64 atoms): 10 to 292 s each on 16 vCPUs (AMD EPYC).", "RPA+ single point, in the DFT code, 4 runs (2 to 64 atoms): 31 to 4,439 s each on 32 vCPUs (Intel Xeon).", "RPA+ single point on r²SCAN's orbitals, in the DFT code (63 atoms): 2,389 s on 32 vCPUs (AMD EPYC).", "RPA+ single point on HSE06's orbitals, in the DFT code, with no result (63 atoms): 1,580 s on 32 vCPUs (AMD EPYC).", "RPA+ single point on HSE06's orbitals, in the DFT code (63 atoms): 3,333 s on 60 vCPUs (Intel Xeon).", "CCSD(T) within RPA+ single point, in the DFT code (64 atoms): 4,554 s on 60 vCPUs (Intel Xeon).", "CCSD(T) within RPA+ single point on HSE06's orbitals, in the DFT code (63 atoms): 6,129 s on 60 vCPUs (Intel Xeon).", "CCSD(T) within RPA+ single point, in the DFT code (2 atoms): 87 s on 32 vCPUs (Intel Xeon)."]}